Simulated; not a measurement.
{"formula": "CsNbWO6", "space_group": "Imma", "property": "effective masses", "method": {"name": "r²SCAN without spin–orbit coupling or phonons, as the bare bands' conductivity masses, averaged over each edge's carriers at 300 K", "program": "The DFT code and BoltzTraP2 26.3.1", "known_error": "In our tests against HSE06 with spin–orbit coupling, r²SCAN's mean masses were 8% off for the electrons of 12 semiconductors and 13% off for the holes of nine, which were mostly too light."}, "notes": ["A carrier's mass is the harmonic mean over directions.", "The distance to the next band is the least at one k-point, among the states within 0.1 eV of the edge.", "Spin–orbit coupling on its heavy atoms can change the masses markedly.", "Coordinates of k are in the reciprocal axes of the conventional cell.", "The remaining notes are on the crystal's structure and ground state.", "In a wide-gap oxide of Ti, V, Nb, Ta, Mo or W, the gap in r²SCAN is typically 0 to 15% below the measured edge of absorption, by our tests.", "With spin–orbit coupling a gap in r²SCAN is usually too narrow, so it needn't be nearer the real one than the gap without."], "values": {"electron_mass_mₑ": 1.0, "electron_masses_by_direction_mₑ": {"along a": 0.68, "along c": 1.3, "along b": 1.5}, "electron_density_of_states_mass_mₑ": 1.0, "effective_density_of_conduction_states_at_300_K_per_cm3": 2.6e+19, "conduction_bottom_at": "Γ", "distance_to_the_next_conduction_band_eV": 0.04, "hole_mass_mₑ": 2.3, "hole_masses_by_direction_mₑ": {"along b": 1.4, "along c": 2.6, "along a": 4.8}, "hole_density_of_states_mass_mₑ": 5.5, "effective_density_of_valence_states_at_300_K_per_cm3": 3.3e+20, "valence_top_at": "near k = (0, 0.67, 0)", "distance_to_the_next_valence_band_eV": 0.0}, "structure": {"cell": {"a": 7.312, "b": 7.383, "c": 10.416}, "sites": [["Cs", "4e", 0, 0.25, 0.6274], ["Nb", "4a", 0, 0, 0], ["W", "4c", 0.25, 0.25, 0.25], ["O", "4e", 0, 0.25, 0.3074], ["O", "4e", 0, 0.25, 0.9372], ["O", "16j", 0.1895, 0.0688, 0.1277]], "relaxed_in": "r²SCAN", "starting_structure": "a calculated one from the Materials Project"}, "ground_state": {"method": "r²SCAN", "program": "dft", "energy_above_hull_meV_per_atom": 0, "magnetic_order": "none"}, "run_times": {"this_property": ["r²SCAN single point with band energies, 5 runs (18 atoms, 45 k-points): from 7 s (bands at 38 k-points) to 64 s (bands at 320 k-points) on 16 vCPUs, summing to 1.9 min.", "r²SCAN single point with band energies, 2 runs (18 atoms, 45 k-points): 8 s (bands at 1 k-point) and 10 s (bands at 33 k-points) on 4 vCPUs (AMD EPYC).", "BoltzTraP2, band interpolation and Boltzmann transport (18 atoms, 12 bands, 537 irreducible k-points): 19 s on 4 vCPUs (Intel Xeon).", "Together these used 33 vCPU-minutes."]}}